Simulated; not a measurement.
{"formula": "KSnBr3", "space_group": "Cmcm", "property": "band gap", "method": {"name": "HSE06, without phonons or spin–orbit coupling, but for the values that name the coupling", "program": "dft", "known_error": "In our tests on 31 oxides and halides of Zn, Cd, Ga, In, Ge, Sn or Sb, HSE06's gap was nearly always narrower than the measured one, by 0.55 eV on average."}, "notes": ["HSE06's band edges were sought on its k-mesh, at points where the ground state's bands lie at or near their edges, and where its own levels pointed to a narrower gap. So a place that symmetry doesn't fix is usually taken from those bands, and is only rough.", "The change that spin–orbit coupling makes to the gap is from HSE06 made self-consistent with it.", "If this is a halide perovskite, its gap with the coupling is far too narrow: in our tests by 0.5 eV with germanium, and in static cubic cells by 1.1 to 2.1 with tin and 1.5 with lead.", "Coordinates of k are in the reciprocal axes of the conventional cell."], "caution": "The crystal's structure or ground state is in some doubt; see the notes after the results.", "structure": {"cell": {"a": 4.316, "b": 13.951, "c": 10.934}, "sites": [["K", "4c", 0, 0.2495, 0.25], ["Sn", "4a", 0, 0, 0], ["Br", "4c", 0, 0.9239, 0.25], ["Br", "8f", 0, 0.358, 0.5571]], "relaxed_in": "r²SCAN+rVV10", "starting_structure": "a calculated one from the Open Quantum Materials Database"}, "values": {"band_gap_eV": 2.73, "gap_type": "indirect", "valence_top_at": "near k = (0.27, 0, 0)", "conduction_bottom_at": "zone-boundary point k = (0, 1, 0)", "least_direct_gap_eV": 2.89, "least_direct_gap_at": "zone-boundary point k = (0, 1, 0)", "band_gap_with_spin_orbit_eV": 2.58, "least_direct_gap_with_spin_orbit_eV": 2.73}, "ground_state": {"method": "r²SCAN+rVV10", "program": "dft", "energy_above_hull_meV_per_atom": 15, "band_gap_eV": 2.31, "band_gap_with_spin_orbit_eV": 2.16, "magnetic_order": "none"}, "notes_on_the_results": {"notes": ["The remaining notes are on the crystal's structure and ground state.", "Another structure of this formula, one from the Materials Project in space group Pnma, lies 11 meV per atom below the crystal."]}, "run_times": {"this_property": ["HSE06 single point with band energies, 2 runs (10 atoms): 8 s (12 k-points, bands at 1 k-point) and 28 s (48 k-points, bands at 3 k-points) on 16 vCPUs (Intel Xeon).", "HSE06+SOC single point with band energies (10 atoms, 12 k-points, bands at 1 k-point): 21 s on 16 vCPUs (AMD EPYC).", "Together these used 15 vCPU-minutes."]}}